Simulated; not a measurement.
{"formula": "Ag2Ta4O11", "space_group": "R-3c", "property": "vacancy", "of": {"defect": "O vacancy", "site": ["O", "12c", 0, 0, 0.0932], "charge": 0}, "method": {"name": "r²SCAN supercell, relaxed in a fixed cell", "program": "dft", "known_error": "In 25 pure metals the vacancy's energy was 0.3 eV from the measured one on average and up to 1.1 eV off, and O's in twelve oxides 0.8 eV and up to 1.9; no alloy or metallic compound was checked, and of magnetic compounds only two oxides, whose O vacancies were 0.3 and 0.9 eV too high."}, "notes": ["It is in a supercell of 102 atoms that repeats every 10.8 Å.", "In the compound the chemical potential of O is at most its element's, and wherever it is lower, the vacancy costs less by as much.", "Only the neutral defect was calculated, though in a crystal with a gap a charged one may cost less.", "An element's sites are numbered in the order in which the structure lists them.", "The values leave out spin–orbit coupling.", "The remaining notes are on the crystal's structure and ground state.", "r²SCAN puts Cu's and Ag's filled d levels too high, so such a compound's gap is typically 0.8 to 1.5 eV too narrow, and can close."], "values": {"formation_energy_with_its_atom_put_in_its_element_eV": 4.77, "the_same_with_no_atom_moved_eV": 5.59, "element_as": "O₂ molecules", "change_of_net_moment_muB": 0.0}, "structure": {"cell": {"a": 6.213, "c": 36.957}, "sites": [["Ag", "12c", 0, 0, 0.1707], ["Ta", "6b", 0, 0, 0], ["Ta", "18e", 0.3635, 0, 0.25], ["O", "12c", 0, 0, 0.0932], ["O", "18e", 0.752, 0, 0.25], ["O", "36f", 0.0347, 0.2768, 0.531]], "relaxed_in": "r²SCAN", "starting_structure": "a calculated one from the Materials Project"}, "ground_state": {"method": "r²SCAN", "program": "dft", "energy_above_hull_meV_per_atom": 0, "magnetic_order": "none"}, "notes_on_the_results": {"notes": ["Of the sites that DFT relaxed, the cheapest is O1.", "Relaxing moves the nearest atoms: 3 Ta by 0.06 Å inwards; 3 O by 0.22 Å inwards.", "The crystal's gap in r²SCAN is 2.89 eV, and the vacancy leaves 2.0 electrons in it, about 1.5 eV above the valence band.", "A learned potential (PET-OMat) gave DFT its first guesses. It also pushed the atoms around this vacancy to look for other minima, and the lowest that it reached in that way led DFT to the same energy as another starting structure. Also relaxed: O3, 0.04 eV higher (its largest move is Ag's 1.37 Å, its shortest new contact is Ag–Ag at 2.66 Å and its highest filled level lies about 1.4 eV above the valence band); O2, 0.88 eV higher (its largest move is O's 0.20 Å and its highest filled level lies about 2.0 eV above the valence band)."]}, "run_times": {"this_property": ["The learned potential PET-OMat, relaxations of a supercell with a vacancy (101 atoms, 3 defect positions): 2.9 min on 16 vCPUs (AMD EPYC).", "r²SCAN relaxation in a fixed cell, 8 runs (5 k-points): from 37 s (102 atoms, 6 steps) to 2.3 min (101 atoms, 15 steps) on 16 vCPUs (AMD EPYC), summing to 9.7 min.", "r²SCAN single point, 19 runs (101 atoms): from 22 s (5 k-points) to 70 s (18 k-points) on 16 vCPUs (AMD EPYC), summing to 13 min.", "r²SCAN single point, 2 runs (34 atoms): 11 s (15 k-points) and 26 s (54 k-points) on 4 vCPUs (AMD EPYC).", "Together these used 6.9 vCPU-hours.", "Its runs, timed or not, include those on the perfect crystal, but not any shared ones behind its element's energy."]}}